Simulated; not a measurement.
{"material": "amorphous SiO₂/largely crystalline HfO₂ with an oxide layer of Ti, at 10.9×10¹⁴ cations/cm²", "family": "thinner and thicker dipole layers between amorphous silica and largely crystalline hafnia", "design": {"dopant": "Ti", "codopant": null, "share": 50, "cations": 12}, "added_cations_1e14_per_cm2": {"Ti": 10.88}, "method": "Learned potentials made this structure. NEP89 quenched the two films, and PET-MAD relaxed them, and then, with every mass set to 25 u, melted the middle of the stack at 5000 K, held it at 3200 K for 4.5 ps, cooled it to 1400 K in 9 ps and then to 100 K, and relaxed it. r²SCAN at 500 eV (PAW, Γ point, dipole correction) then relaxed it for up to 12 steps, towards 0.12 eV/Å. Atoms tagged 0 stayed where the potentials put them, and those tagged 2 moved as one body. The undoped stacks' and crystalline oxides' values were calculated beforehand in the DFT code, with the same PAW files. A threshold shift is the vacuum step of a blank, which is the same stack with a layer of HfO₂, less this stack's. The blank's layer has as many cations as this one. What HSE06 adds to the blank is taken from a blank with eight. No cell was tested for whether bonds still join the silica to the hafnia.", "check_against_measurements": "At this dose the method failed its check. With La, Al and Y, mean shifts from the blank were 0.37 V off, where predicting no shift gives 0.29, though the three came out in the measured order. From the stack with no layer, which wasn't the check's zero, they were 0.20 V off. The measured values were interpolated or scaled from other doses, and the other elements and quantities are unchecked at this one. Measured with Ti alone, in other stacks: about +0.25 V for 1 nm of its oxide (Maeng et al., Applied Physics Letters 96, 082905, 2010).", "limits": "There is no silicon channel, gate metal or fixed charge, and the layer was put at the interface by hand. The potentials have no explicit long-range electrostatics. PET-MAD's energies favour large dipoles more than r²SCAN's do, so it probably exaggerates differences between layers. The slab's free faces can set its gap. The melt's height is fixed by an assumed volume for each oxide, which the added thickness mostly repeats.", "note": "This is one small glass. Its step scatters from glass to glass by 0.6 to 1.2 V, depending on the layer, so only the mean of many is a prediction. A state's shares are as the DFT code divides it among the atoms, and another division would give other shares.", "zero_of_the_shifts": "The blank only adds HfO₂ to HfO₂, which should shift nothing, yet its vacuum step lies 0.41 ± 0.05 V from that of the stack with no layer, for an unknown cause. So the zero of these shifts is unsure by about that much, and those from the blank were mostly more negative than the measured ones. This layer's mean shift is negative from the blank and positive from the stack with no layer, so the calculation doesn't show which way it moves a threshold.", "threshold_shift_of_all_cells_V": {"mean": -0.198, "standard_error": 0.073, "cells": 126, "mean_from_the_stack_with_no_layer": 0.211}, "r2SCAN": {"vacuum_step_hafnia_less_silica_eV": -1.833, "slab_gap_eV": 3.34, "highest_filled_state_shares": {"Si": 0.01, "O": 0.95, "Hf": 0.02, "Ti": 0.02}, "lowest_empty_state_shares": {"Si": 0.0, "O": 0.19, "Hf": 0.01, "Ti": 0.79}, "threshold_shift_V": 0.484, "largest_force_left_eV_per_angstrom": 0.066, "dopants": {"Ti": {"effective_coordination_number": 4.4, "oxygen_bond_angstrom": 1.866, "share_of_its_oxygens_on_Si": 0.29, "share_of_its_oxygens_on_Hf": 0.39}}, "Si_O_Si_bridges": 42, "oxygens_on_one_Si": 12, "O_O_bonds": 0}, "structure_from_the_learned_potentials": {"cell_angstrom": [10.5, 10.5, 30.0], "elements": "Si O Si Si Si O O O O Si O O Si O O O O O Si O O Si O O Si Si O Si O Si O O O O Si O O Si O Si O O O Si Si O Si Si Si O Si O O O Si O O O O O O O O Si O O O O O Si O O O Hf Hf Hf Hf Hf Hf O Hf O Hf O O O O O Hf Hf O O O O Hf O O O Hf O O O O O Hf O O O O Hf Hf Hf Hf O O O O O O O O Hf O Hf O O O Hf O O O O Hf O O O O Hf O Hf O O Hf O O O O O O O Ti Ti Ti Ti O O O O O Ti Ti O Ti Ti O O O O O Ti O O Ti O Ti O O Ti O O", "tags": "111101100011101111100011001001100010010001111001001111000110010000110111121221211111212122211222211112121211212212112211112112211122112222221222111111111111111111111111111111111111", "positions_angstrom": [[9.195, 8.134, 11.793], [9.442, 3.405, 13.627], [6.325, 7.692, 11.604], [2.208, 7.088, 9.382], [8.864, 7.868, 6.285], [7.302, 3.569, 10.869], [1.322, 5.812, 9.878], [5.533, 2.681, 6.622], [7.373, 4.471, 5.982], [2.384, 2.802, 8.838], [2.52, 9.528, 12.629], [9.546, 4.369, 10.142], [4.978, 6.294, 15.68], [10.433, 10.126, 8.513], [4.098, 10.01, 10.38], [5.344, 3.764, 12.41], [9.121, 7.954, 10.176], [3.393, 1.814, 9.621], [7.858, 7.465, 9.294], [9.747, 3.645, 5.333], [7.304, 3.575, 8.426], [9.928, 2.061, 5.713], [6.526, 6.09, 11.883], [10.289, 9.288, 12.037], [4.35, 5.27, 8.742], [6.373, 3.944, 7.133], [2.476, 7.979, 10.688], [0.784, 9.171, 7.501], [3.167, 4.187, 8.623], [7.955, 6.061, 16.078], [0.615, 4.44, 12.148], [6.188, 0.344, 5.603], [8.029, 0.079, 7.449], [1.421, 7.861, 8.186], [0.6, 4.503, 10.517], [2.064, 2.247, 7.374], [4.922, 0.519, 7.956], [6.108, 4.619, 11.306], [10.311, 8.581, 6.364], [8.949, 4.845, 6.115], [3.718, 6.763, 8.821], [0.562, 9.438, 14.498], [7.643, 8.4, 12.302], [8.492, 4.576, 8.967], [4.627, 0.783, 9.54], [1.906, 10.106, 6.818], [2.13, 1.106, 6.241], [7.424, 1.912, 10.696], [5.07, 1.144, 6.456], [5.334, 5.141, 7.473], [3.51, 8.957, 11.458], [4.85, 8.209, 12.06], [5.998, 1.335, 10.197], [7.645, 5.879, 9.354], [7.746, 10.481, 5.843], [3.649, 1.097, 5.658], [9.071, 6.394, 5.61], [5.113, 4.909, 10.091], [4.622, 5.464, 17.058], [9.815, 1.931, 7.342], [0.899, 1.515, 5.242], [4.786, 1.708, 13.994], [9.45, 4.824, 7.672], [9.256, 0.728, 8.281], [8.181, 7.773, 7.77], [7.981, 8.925, 5.403], [4.02, 7.594, 15.551], [8.615, 1.353, 9.677], [8.751, 1.072, 5.126], [0.956, 9.912, 12.981], [6.505, 8.033, 9.996], [1.191, 3.128, 9.862], [0.153, 6.184, 19.103], [7.059, 9.109, 24.445], [5.466, 7.388, 19.387], [8.809, 6.524, 23.346], [5.306, 1.273, 23.344], [3.618, 4.993, 20.75], [5.307, 6.522, 23.347], [0.133, 3.43, 19.252], [7.087, 4.763, 20.767], [9.168, 6.76, 16.962], [9.008, 2.275, 19.481], [2.073, 2.511, 17.809], [1.806, 10.404, 24.815], [7.114, 3.264, 19.207], [0.062, 5.116, 22.867], [1.789, 6.224, 21.172], [0.058, 9.111, 24.446], [1.807, 6.523, 23.351], [0.054, 10.365, 22.862], [1.939, 3.675, 20.868], [10.494, 8.699, 19.235], [3.556, 10.36, 22.86], [0.058, 3.859, 24.448], [7.059, 2.386, 23.056], [1.805, 2.709, 24.871], [7.1, 6.142, 19.274], [8.904, 7.427, 19.5], [1.775, 0.978, 21.244], [8.859, 3.742, 20.977], [8.809, 7.96, 24.873], [0.175, 0.995, 19.395], [5.307, 10.401, 24.816], [7.031, 10.026, 20.745], [0.059, 7.642, 23.056], [8.499, 9.479, 16.807], [7.728, 1.457, 12.229], [8.806, 10.402, 24.82], [3.479, 10.179, 20.71], [8.809, 1.274, 23.345], [3.558, 9.109, 24.444], [0.028, 10.042, 20.786], [1.807, 7.963, 24.874], [9.037, 0.808, 14.681], [5.215, 8.928, 20.688], [7.06, 10.359, 22.86], [3.557, 7.635, 23.058], [5.375, 0.941, 21.19], [8.772, 8.904, 21.026], [7.261, 8.615, 19.107], [5.262, 2.266, 19.537], [0.057, 2.393, 23.053], [3.388, 8.909, 16.872], [8.917, 6.245, 21.151], [7.058, 7.636, 23.057], [8.804, 5.151, 24.817], [1.757, 7.614, 19.507], [8.678, 0.955, 21.073], [2.655, 3.288, 13.071], [5.308, 2.709, 24.87], [3.554, 5.108, 22.864], [0.141, 4.852, 20.718], [5.329, 3.696, 21.024], [7.055, 5.11, 22.862], [3.557, 2.386, 23.056], [5.306, 5.15, 24.82], [3.556, 3.858, 24.447], [8.809, 2.71, 24.873], [1.805, 1.275, 23.342], [1.66, 7.721, 17.216], [5.308, 7.96, 24.871], [7.058, 3.857, 24.445], [1.807, 5.152, 24.827], [3.365, 0.304, 16.118], [6.044, 0.001, 16.086], [3.459, 1.274, 19.476], [8.622, 2.005, 17.502], [5.414, 2.41, 17.412], [6.529, 6.83, 15.928], [7.217, 2.987, 17.063], [4.247, 3.53, 13.81], [0.607, 6.284, 16.77], [8.152, 2.124, 13.88], [0.854, 1.028, 12.739], [0.674, 0.38, 16.767], [8.41, 5.746, 14.558], [1.8, 8.94, 21.069], [3.89, 3.846, 19.056], [1.928, 1.622, 16.28], [6.844, 9.775, 17.522], [9.749, 6.762, 12.437], [4.981, 1.437, 15.707], [0.935, 2.75, 13.259], [6.696, 0.558, 18.965], [1.006, 2.546, 15.04], [0.504, 5.915, 14.974], [6.901, 2.531, 15.232], [5.354, 6.226, 21.199], [3.388, 4.118, 17.283], [3.557, 2.983, 15.766], [3.58, 6.557, 19.359], [9.903, 5.406, 13.61], [4.713, 5.222, 14.51], [1.668, 2.203, 19.674], [5.226, 8.618, 17.714], [3.005, 9.176, 18.895], [9.88, 10.167, 15.765], [1.813, 5.012, 17.175], [7.718, 4.669, 16.855]]}, "structure_after_r2SCAN": {"cell_angstrom": [10.5, 10.5, 30.0], "elements": "Si O Si Si Si O O O O Si O O Si O O O O O Si O O Si O O Si Si O Si O Si O O O O Si O O Si O Si O O O Si Si O Si Si Si O Si O O O Si O O O O O O O O Si O O O O O Si O O O Hf Hf Hf Hf Hf Hf O Hf O Hf O O O O O Hf Hf O O O O Hf O O O Hf O O O O O Hf O O O O Hf Hf Hf Hf O O O O O O O O Hf O Hf O O O Hf O O O O Hf O O O O Hf O Hf O O Hf O O O O O O O Ti Ti Ti Ti O O O O O Ti Ti O Ti Ti O O O O O Ti O O Ti O Ti O O Ti O O", "tags": "111101100011101111100011001001100010010001111001001111000110010000110111121221211111212122211222211112121211212212112211112112211122112222221222111111111111111111111111111111111111", "positions_angstrom": [[9.285, 8.067, 11.795], [9.644, 3.317, 13.716], [6.394, 7.675, 11.618], [2.22, 7.1, 9.383], [8.864, 7.868, 6.285], [7.357, 3.583, 10.852], [1.355, 5.826, 9.916], [5.533, 2.681, 6.622], [7.373, 4.471, 5.982], [2.384, 2.802, 8.838], [2.605, 9.556, 12.592], [9.574, 4.43, 10.159], [5.255, 6.017, 15.783], [10.433, 10.126, 8.513], [4.174, 10.008, 10.362], [5.387, 3.687, 12.35], [9.187, 7.827, 10.188], [3.403, 1.819, 9.627], [7.897, 7.434, 9.294], [9.747, 3.645, 5.333], [7.304, 3.575, 8.426], [9.928, 2.061, 5.713], [6.547, 6.065, 11.894], [10.362, 9.257, 11.963], [4.35, 5.27, 8.742], [6.373, 3.944, 7.133], [2.531, 7.997, 10.678], [0.784, 9.171, 7.501], [3.167, 4.187, 8.623], [8.219, 5.8, 16.17], [0.708, 4.391, 12.154], [6.188, 0.344, 5.603], [8.029, 0.079, 7.449], [1.421, 7.861, 8.186], [0.633, 4.504, 10.525], [2.064, 2.247, 7.374], [4.922, 0.519, 7.956], [6.136, 4.607, 11.283], [10.311, 8.581, 6.364], [8.949, 4.845, 6.115], [3.718, 6.763, 8.821], [0.669, 9.378, 14.409], [7.738, 8.335, 12.32], [8.502, 4.565, 8.978], [4.653, 0.804, 9.535], [1.906, 10.106, 6.818], [2.13, 1.106, 6.241], [7.454, 1.925, 10.686], [5.07, 1.144, 6.456], [5.334, 5.141, 7.473], [3.589, 8.958, 11.433], [4.92, 8.215, 12.062], [6.017, 1.371, 10.198], [7.629, 5.86, 9.341], [7.746, 10.481, 5.843], [3.649, 1.097, 5.658], [9.071, 6.394, 5.61], [5.122, 4.907, 10.09], [4.893, 5.208, 17.166], [9.815, 1.931, 7.342], [0.899, 1.515, 5.242], [4.989, 1.509, 13.953], [9.45, 4.824, 7.672], [9.256, 0.728, 8.281], [8.181, 7.773, 7.77], [7.981, 8.925, 5.403], [4.296, 7.307, 15.592], [8.639, 1.367, 9.672], [8.751, 1.072, 5.126], [1.028, 9.89, 12.898], [6.576, 8.041, 10.021], [1.187, 3.126, 9.853], [0.478, 5.781, 19.072], [7.365, 8.66, 24.428], [5.759, 6.985, 19.327], [9.115, 6.076, 23.329], [5.613, 0.824, 23.326], [3.92, 4.599, 20.742], [5.613, 6.074, 23.33], [0.398, 3.03, 19.235], [7.38, 4.361, 20.745], [9.41, 6.474, 17.098], [9.287, 1.868, 19.463], [2.373, 2.183, 17.818], [2.112, 9.955, 24.797], [7.404, 2.895, 19.178], [0.368, 4.667, 22.85], [2.075, 5.799, 21.168], [0.364, 8.663, 24.428], [2.113, 6.074, 23.333], [0.36, 9.917, 22.844], [2.234, 3.262, 20.839], [10.791, 8.3, 19.232], [3.862, 9.912, 22.842], [0.364, 3.41, 24.43], [7.365, 1.937, 23.038], [2.111, 2.261, 24.854], [7.392, 5.746, 19.254], [9.194, 7.024, 19.443], [2.072, 0.56, 21.224], [9.144, 3.312, 20.969], [9.115, 7.512, 24.856], [0.463, 0.599, 19.383], [5.613, 9.953, 24.799], [7.324, 9.607, 20.713], [0.365, 7.193, 23.038], [8.747, 9.19, 16.708], [7.811, 1.464, 12.209], [9.112, 9.953, 24.803], [3.779, 9.778, 20.695], [9.115, 0.825, 23.328], [3.864, 8.66, 24.427], [0.313, 9.631, 20.766], [2.114, 7.514, 24.857], [9.185, 0.686, 14.632], [5.516, 8.513, 20.646], [7.366, 9.91, 22.843], [3.863, 7.186, 23.041], [5.678, 0.523, 21.171], [9.048, 8.481, 20.995], [7.563, 8.232, 19.033], [5.554, 1.873, 19.527], [0.363, 1.945, 23.036], [3.638, 8.632, 16.885], [9.229, 5.819, 21.111], [7.365, 7.187, 23.039], [9.111, 4.703, 24.8], [2.054, 7.222, 19.528], [8.97, 0.534, 21.049], [2.785, 3.232, 13.168], [5.614, 2.261, 24.853], [3.86, 4.66, 22.847], [0.421, 4.443, 20.698], [5.631, 3.277, 21.026], [7.361, 4.661, 22.845], [3.863, 1.938, 23.039], [5.612, 4.702, 24.802], [3.862, 3.409, 24.43], [9.115, 2.261, 24.856], [2.111, 0.826, 23.325], [1.947, 7.385, 17.222], [5.614, 7.512, 24.853], [7.364, 3.409, 24.428], [2.114, 4.704, 24.809], [3.616, 0.026, 16.113], [6.278, -0.283, 16.077], [3.761, 0.89, 19.468], [8.89, 1.634, 17.454], [5.687, 2.074, 17.401], [6.787, 6.57, 16.111], [7.494, 2.666, 17.068], [4.44, 3.328, 13.823], [0.882, 5.969, 16.831], [8.329, 2.029, 13.862], [0.903, 1.006, 12.649], [0.919, 0.094, 16.772], [8.604, 5.63, 14.612], [2.096, 8.527, 21.083], [4.204, 3.48, 19.058], [2.162, 1.321, 16.27], [7.094, 9.427, 17.477], [9.893, 6.756, 12.519], [5.233, 1.169, 15.668], [1.069, 2.669, 13.302], [6.992, 0.188, 18.943], [1.209, 2.257, 15.06], [0.713, 5.707, 15.016], [7.08, 2.31, 15.23], [5.668, 5.811, 21.167], [3.679, 3.797, 17.3], [3.815, 2.71, 15.774], [3.864, 6.188, 19.39], [10.087, 5.342, 13.63], [5.051, 4.93, 14.623], [1.955, 1.806, 19.66], [5.461, 8.333, 17.74], [3.266, 8.814, 18.902], [10.047, 10.051, 15.733], [2.114, 4.695, 17.146], [8.05, 4.338, 16.832]]}, "run_times": ["melt and quench of 2 cells with the learned potential PET-MAD, 64 runs (180 atoms): 2,387 to 5,662 s each on 4 vCPUs (AMD EPYC, Intel Xeon).", "r²SCAN relaxation, 128 runs (180 atoms): 97 to 650 s each on 16 vCPUs (AMD EPYC, Intel Xeon).", "HSE06 single point, 4 runs (180 atoms): 464 to 600 s each on 16 vCPUs (AMD EPYC)."]}